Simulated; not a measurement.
{"formula": "C14H11Cl2NO", "space_group": "P-1", "property": "Bader charges", "method": {"name": "r²SCAN+rVV10, with Bader's analysis of the density", "program": "our DFT code", "known_error": "In our tests on over 100 crystals, our DFT code's and VASP's mean charges of an element differed by 0.01 e in the median, and by about 0.3 e at most, in perchlorates, where our DFT code's match a calculation with all the electrons."}, "notes": ["Sites are numbered by element in the order of the structure's list, and are given only where an element's atoms differ by 0.05 e or more.", "A Bader charge is not an oxidation state: in a salt it's usually smaller, and in an alloy it also counts how the atoms share the space.", "Our own script averages the atoms' charges, and gives any maximum of the density on a bond between two like atoms of a non-metal or metalloid to those atoms."], "caution": "The crystal's structure or ground state is in some doubt; see the notes after the results.", "values": {"mean_charges_e": {"C": 0.13, "H": 0.11, "O": -1.21, "N": -1.3, "Cl": -0.26}, "charges_of_unlike_sites_e": {"C1": 0.47, "C2": -0.03, "C3": 0.02, "C4": 0.01, "C5": 0.37, "C6": -0.04, "C7": 0.04, "C8": -0.01, "C9": -0.03, "C10": 1.01, "C11": 0.03, "C12": 0.03, "C13": 0.0, "C14": -0.01, "H1": 0.07, "H2": 0.06, "H3": 0.08, "H4": 0.07, "H5": 0.08, "H6": 0.08, "H7": 0.46, "H8": 0.06, "H9": 0.08, "H10": 0.06, "H11": 0.08}, "mean_basin_volumes_Å3": {"C": 9.8, "H": 5.8, "O": 17.2, "N": 13.0, "Cl": 30.8}}, "structure": {"cell": {"a": 5.582, "b": 7.078, "c": 15.355, "alpha": 85.01, "beta": 90.15, "gamma": 83.67}, "sites": [["C", "2i", 0.0084, 0.2569, 0.4288], ["C", "2i", -0.001, 0.7731, 0.2239], ["C", "2i", 0.0412, 0.2129, 0.8655], ["C", "2i", 0.0612, 0.2518, 0.2719], ["C", "2i", 0.0636, 0.7326, 0.414], ["C", "2i", 0.0808, 0.7046, 0.6576], ["C", "2i", 0.142, 0.7177, 0.0807], ["C", "2i", 0.2212, 0.692, 0.2597], ["C", "2i", 0.2478, 0.1732, 0.4414], ["C", "2i", 0.2692, 0.6736, 0.3548], ["C", "2i", 0.2968, 0.1679, 0.2858], ["C", "2i", 0.364, 0.635, 0.1145], ["C", "2i", 0.3892, 0.1279, 0.3702], ["C", "2i", 0.4022, 0.6239, 0.204], ["H", "2i", -0.0099, 0.2848, 0.206], ["H", "2i", 0.0061, 0.8853, 0.3963], ["H", "2i", 0.0908, 0.344, 0.6005], ["H", "2i", 0.1453, 0.1723, 0.735], ["H", "2i", 0.2121, 0.1486, 0.8936], ["H", "2i", 0.2638, 0.6375, 0.6678], ["H", "2i", 0.3058, 0.6309, 0.5157], ["H", "2i", 0.3258, 0.1457, 0.5065], ["H", "2i", 0.4258, 0.4389, 0.7683], ["H", "2i", 0.4263, 0.9358, 0.6196], ["H", "2i", 0.504, 0.5807, 0.0716], ["O", "2i", 0.4679, 0.6123, 0.3858], ["N", "2i", 0.1386, 0.6991, 0.5033], ["Cl", "2i", 0.0909, 0.737, 0.9688], ["Cl", "2i", 0.4765, 0.1196, 0.1962]], "relaxed_in": "r²SCAN+rVV10", "starting_structure": "a measured one from the Crystallography Open Database"}, "ground_state": {"method": "r²SCAN+rVV10", "program": "our DFT code", "energy_above_hull_meV_per_atom": 253, "magnetic_order": "none"}, "notes_on_the_results": {"notes": ["The basins leave out 2% of the cell, where the density is under 0.001 electrons per bohr³.", "The remaining notes are on the crystal's structure and ground state.", "Its volume ends 7% smaller than in the measured structure from which it began. The calculation leaves out thermal and zero-point expansion.", "In our tests on crystals of molecules, so narrow a gap in r²SCAN+rVV10 was typically 25 to 40% narrower than HSE06's, which may itself be too narrow."]}, "run_times": {"this_property": ["Our DFT code, r²SCAN+rVV10 single point with Bader charges (58 atoms, 72 k-points): 36 s on 16 vCPUs (Intel Xeon)."]}}